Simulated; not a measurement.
{"material": "amorphous SiO₂/largely crystalline HfO₂ with an oxide layer of 50% Ce and 50% Nb", "family": "dipole layers between amorphous silica and largely crystalline hafnia", "design": {"dopant": "Nb", "codopant": "Ce", "share": 50}, "added_cations_1e14_per_cm2": {"Ce": 3.63, "Nb": 3.63}, "method": "Learned potentials made this structure. NEP89 quenched the two films, and PET-MAD relaxed them, and then, with every mass set to 25 u, melted the middle of the stack at 5000 K, held it at 3200 K for 4.5 ps, cooled it to 1400 K in 9 ps and then to 100 K, and relaxed it. r²SCAN at 500 eV (PAW, Γ point, dipole correction) then relaxed it for up to 12 steps, towards 0.12 eV/Å. Atoms tagged 0 stayed where the potentials put them, and those tagged 2 moved as one body. The undoped stacks' and crystalline oxides' values were calculated beforehand in the DFT code, with the same PAW files. A threshold shift is the vacuum step of a blank, which is the same stack with a layer of HfO₂, less this stack's.", "check_against_measurements": "This method missed its check: for six elements, differences between mean shifts were 0.32 V off, where 0.25 was allowed and predicting no change gives 0.44. That supports a large change's direction, and not its size. The other quantities are unchecked. No measured shift was compared for Ce. No measured shift was compared for Nb.", "limits": "There is no silicon channel, gate metal or fixed charge, and the layer was put at the interface by hand. The potentials have no explicit long-range electrostatics. PET-MAD's energies favour large dipoles more than r²SCAN's do, so it probably exaggerates differences between layers. The slab's free faces can set its gap. The melt's height is fixed by an assumed volume for each oxide, which the added thickness mostly repeats.", "note": "This is one small glass. Its step scatters from glass to glass by 0.6 to 1.2 V, depending on the layer, so only the mean of many is a prediction. A state's shares are as the DFT code divides it among the atoms, and another division would give other shares.", "zero_of_the_shifts": "The blank only adds HfO₂ to HfO₂, which should shift nothing, yet its vacuum step lies 0.26 ± 0.05 V from that of the stack with no layer, for an unknown cause. So the zero of these shifts is unsure by about that much, and those from the blank were mostly more negative than the measured ones.", "threshold_shift_of_all_cells_V": {"mean": -0.477, "standard_error": 0.052, "cells": 123, "mean_from_the_stack_with_no_layer": -0.204}, "r2SCAN": {"vacuum_step_hafnia_less_silica_eV": -1.067, "slab_gap_eV": 1.713, "highest_filled_state_shares": {"O": 0.96, "Si": 0.0, "Hf": 0.04, "Ce": 0.0, "Nb": 0.0}, "lowest_empty_state_shares": {"O": 0.05, "Si": 0.0, "Hf": 0.0, "Ce": 0.95, "Nb": 0.0}, "threshold_shift_V": -0.573, "largest_force_left_eV_per_angstrom": 0.09, "dopants": {"Ce": {"effective_coordination_number": 5.88, "oxygen_bond_angstrom": 2.273, "share_of_its_oxygens_on_Si": 0.19, "share_of_its_oxygens_on_Hf": 0.38}, "Nb": {"effective_coordination_number": 5.22, "oxygen_bond_angstrom": 1.95, "share_of_its_oxygens_on_Si": 0.11, "share_of_its_oxygens_on_Hf": 0.42}}, "Si_O_Si_bridges": 46, "oxygens_on_one_Si": 4, "O_O_bonds": 0}, "HSE06_on_that_structure": {"vacuum_step_hafnia_less_silica_eV": -1.136, "slab_gap_eV": 3.15}, "structure_from_the_learned_potentials": {"cell_angstrom": [10.5, 10.5, 30.0], "elements": "O O Si O Si O Si O O O O Si O Si O O Si O O O O O O Si O O O O Si O O O Si Si Si O O Si O O Si O Si O O Si Si O O Si O Si Si O Si Si O O O O O O O O O O O Si O O Si Si O O Hf Hf O O O Hf Hf O O O O Hf Hf O Hf O Hf Hf O O O O O O O Hf Hf O O O O O O O O O Hf Hf O O O Hf Hf O O Hf O Hf O O O O Hf O Hf Hf O Hf Hf O O O O O Hf O Hf O O O O Ce Ce O Nb Ce O O O O O Ce Nb O O O O O O Nb O O O Nb O O", "tags": "00001100111011010101000000110000100001011011001110101111010001100100101011122122111212212221211121221111211112211212122221222111222112221212122111111111111111111111111111", "positions_angstrom": [[2.664, 7.051, 7.642], [5.564, 3.476, 8.113], [6.219, 0.589, 7.143], [2.446, 10.055, 9.053], [4.144, 5.344, 11.098], [6.761, 9.851, 10.361], [6.163, 3.412, 6.612], [1.375, 8.033, 5.609], [10.301, 7.352, 12.337], [6.89, 6.512, 10.266], [1.872, 3.798, 16.153], [8.824, 4.387, 7.431], [5.32, 5.703, 12.184], [5.956, 1.731, 12.37], [7.292, 1.156, 8.255], [1.435, 7.65, 10.004], [5.41, 6.345, 6.119], [4.11, 6.696, 10.134], [6.736, 7.254, 5.81], [10.465, 4.786, 11.968], [0.376, 8.959, 7.86], [8.032, 5.595, 8.11], [9.531, 3.603, 8.671], [0.558, 3.048, 8.693], [3.46, 4.846, 8.691], [6.916, 9.828, 6.408], [7.526, 2.022, 12.77], [5.971, 1.735, 10.702], [0.179, 8.973, 6.262], [4.008, 6.889, 5.425], [3.392, 2.081, 8.713], [5.607, 4.732, 5.795], [1.361, 4.059, 11.611], [7.649, 8.38, 6.601], [3.836, 6.4, 8.569], [9.908, 4.815, 6.29], [5.872, 1.86, 6.146], [9.676, 5.91, 12.878], [5.21, 6.528, 7.718], [0.002, 9.44, 10.423], [8.696, 1.101, 12.074], [7.77, 8.082, 8.211], [6.724, 6.496, 11.884], [9.401, 6.994, 9.946], [9.162, 8.438, 5.963], [3.307, 0.58, 8.091], [8.014, 6.81, 9.16], [0.163, 1.17, 15.023], [1.822, 3.054, 12.833], [0.934, 4.253, 6.184], [2.615, 5.123, 11.631], [4.21, 3.451, 8.977], [7.114, 0.892, 9.862], [4.893, 2.54, 13.237], [1.156, 9.11, 9.262], [6.804, 9.556, 11.983], [0.987, 2.714, 5.563], [4.566, 3.856, 10.53], [1.383, 4.032, 7.714], [1.86, 5.415, 5.551], [4.829, 0.07, 7.839], [1.165, 3.223, 10.203], [8.548, 1.301, 10.467], [2.594, 0.757, 6.636], [7.766, 3.491, 6.631], [4.836, 5.402, 15.094], [0.278, 0.039, 5.756], [2.464, 6.873, 6.022], [6.542, 8.036, 12.371], [0.528, 1.597, 7.944], [10.492, 7.816, 10.816], [1.073, 1.298, 6.415], [2.787, 7.023, 20.656], [7.99, 3.48, 20.652], [7.002, 5.227, 20.498], [2.536, 8.713, 24.154], [1.066, 8.716, 22.761], [9.963, 3.39, 17.257], [9.037, 8.724, 22.554], [2.538, 1.711, 24.154], [6.759, 8.623, 20.499], [2.951, 1.928, 18.638], [2.205, 10.304, 13.194], [1.391, 10.464, 24.575], [7.498, 5.098, 16.389], [2.537, 5.209, 24.152], [10.454, 3.462, 23.039], [2.93, 10.484, 20.38], [7.791, 5.214, 24.138], [3.835, 6.962, 24.524], [5.2, 6.963, 23.048], [1.811, 1.706, 20.521], [3.834, 10.462, 24.529], [4.902, 10.436, 16.565], [5.776, 5.292, 18.852], [2.209, 8.619, 15.489], [9.037, 1.713, 22.556], [2.017, 6.737, 16.95], [1.069, 5.212, 22.755], [5.198, 10.463, 23.051], [1.757, 5.204, 20.513], [5.345, 8.863, 19.112], [6.307, 10.464, 21.108], [0.53, 8.65, 19.219], [3.783, 8.717, 22.568], [2.912, 8.564, 18.594], [0.452, 5.224, 18.979], [5.504, 3.508, 20.844], [2.807, 3.417, 20.687], [6.312, 8.714, 22.755], [5.201, 3.462, 23.048], [9.557, 3.482, 19.275], [5.408, 1.56, 19.085], [6.315, 1.711, 22.762], [8.484, 5.265, 19.014], [10.456, 6.963, 23.037], [1.877, 8.793, 20.674], [9.088, 6.966, 24.506], [6.644, 10.461, 24.573], [7.79, 8.714, 24.14], [9.04, 5.215, 22.553], [4.243, 6.985, 19.137], [1.39, 3.463, 24.575], [9.086, 10.466, 24.517], [3.787, 1.71, 22.568], [0.348, 10.482, 20.944], [9.737, 10.423, 19.129], [8.278, 10.062, 12.469], [7.792, 1.712, 24.144], [10.452, 10.466, 23.041], [3.835, 3.459, 24.524], [4.088, 0.002, 18.391], [6.798, 1.797, 20.486], [6.315, 5.214, 22.754], [6.645, 3.467, 24.569], [1.393, 6.96, 24.57], [2.384, 10.438, 17.156], [9.085, 3.465, 24.509], [9.565, 6.996, 19.35], [3.786, 5.209, 22.568], [4.275, 3.42, 19.114], [1.068, 1.714, 22.759], [6.646, 6.965, 24.568], [8.387, 1.434, 19.27], [10.21, 1.427, 12.385], [3.906, 10.148, 14.78], [0.198, 5.345, 16.424], [3.219, 5.191, 19.02], [1.338, 8.637, 17.246], [1.171, 1.824, 16.858], [2.425, 5.753, 14.455], [10.42, 10.117, 17.288], [7.976, 6.967, 20.732], [4.849, 3.539, 17.052], [8.386, 8.934, 19.303], [3.483, 3.728, 14.565], [3.402, 6.931, 15.472], [5.712, 0.079, 12.724], [9.965, 5.696, 14.431], [10.127, 7.351, 17.316], [0.276, 6.881, 20.979], [4.695, 6.87, 17.091], [8.062, 5.872, 12.552], [1.215, 1.279, 13.545], [0.427, 1.733, 19.046], [4.446, 8.124, 14.458], [2.727, 1.665, 14.95], [5.805, 5.166, 16.788], [0.303, 3.482, 20.924], [5.476, 6.926, 20.868]]}, "structure_after_r2SCAN": {"cell_angstrom": [10.5, 10.5, 30.0], "elements": "O O Si O Si O Si O O O O Si O Si O O Si O O O O O O Si O O O O Si O O O Si Si Si O O Si O O Si O Si O O Si Si O O Si O Si Si O Si Si O O O O O O O O O O O Si O O Si Si O O Hf Hf O O O Hf Hf O O O O Hf Hf O Hf O Hf Hf O O O O O O O Hf Hf O O O O O O O O O Hf Hf O O O Hf Hf O O Hf O Hf O O O O Hf O Hf Hf O Hf Hf O O O O O Hf O Hf O O O O Ce Ce O Nb Ce O O O O O Ce Nb O O O O O O Nb O O O Nb O O", "tags": "00001100111011010101000000110000100001011011001110101111010001100100101011122122111212212221211121221111211112211212122221222111222112221212122111111111111111111111111111", "positions_angstrom": [[2.664, 7.051, 7.642], [5.564, 3.476, 8.113], [6.219, 0.589, 7.143], [2.446, 10.055, 9.053], [4.19, 5.35, 11.078], [6.893, 9.828, 10.348], [6.163, 3.412, 6.612], [1.375, 8.033, 5.609], [10.363, 7.276, 12.307], [6.929, 6.477, 10.266], [2.159, 3.758, 16.081], [8.824, 4.387, 7.431], [5.375, 5.691, 12.168], [6.214, 1.685, 12.389], [7.292, 1.156, 8.255], [1.463, 7.615, 9.964], [5.41, 6.345, 6.119], [4.146, 6.704, 10.124], [6.736, 7.254, 5.81], [10.532, 4.694, 11.965], [0.376, 8.959, 7.86], [8.032, 5.595, 8.11], [9.531, 3.603, 8.671], [0.558, 3.048, 8.693], [3.46, 4.846, 8.691], [6.916, 9.828, 6.408], [7.796, 1.948, 12.752], [6.149, 1.736, 10.736], [0.179, 8.973, 6.262], [4.008, 6.889, 5.425], [3.392, 2.081, 8.713], [5.607, 4.732, 5.795], [1.448, 4.022, 11.587], [7.649, 8.38, 6.601], [3.836, 6.4, 8.569], [9.908, 4.815, 6.29], [5.872, 1.86, 6.146], [9.756, 5.834, 12.856], [5.21, 6.528, 7.718], [0.039, 9.401, 10.432], [8.931, 1.021, 11.997], [7.77, 8.082, 8.211], [6.809, 6.442, 11.88], [9.428, 6.977, 9.924], [9.162, 8.438, 5.963], [3.307, 0.58, 8.091], [8.033, 6.808, 9.151], [0.438, 1.057, 14.926], [2.005, 3.022, 12.774], [0.934, 4.253, 6.184], [2.65, 5.134, 11.575], [4.21, 3.451, 8.977], [7.238, 0.87, 9.852], [5.162, 2.48, 13.269], [1.172, 9.09, 9.253], [7.004, 9.502, 11.957], [0.987, 2.714, 5.563], [4.596, 3.847, 10.524], [1.383, 4.032, 7.714], [1.86, 5.415, 5.551], [4.829, 0.07, 7.839], [1.212, 3.199, 10.183], [8.708, 1.245, 10.4], [2.594, 0.757, 6.636], [7.766, 3.491, 6.631], [5.114, 5.344, 15.0], [0.278, 0.039, 5.756], [2.464, 6.873, 6.022], [6.727, 7.992, 12.357], [0.528, 1.597, 7.944], [10.533, 7.774, 10.793], [1.073, 1.298, 6.415], [3.176, 6.957, 20.578], [8.359, 3.422, 20.582], [7.363, 5.17, 20.396], [2.958, 8.655, 24.061], [1.488, 8.658, 22.667], [10.286, 3.327, 17.175], [9.459, 8.666, 22.46], [2.96, 1.653, 24.06], [7.121, 8.563, 20.411], [3.284, 1.875, 18.536], [2.506, 10.28, 13.05], [1.813, 10.406, 24.481], [7.788, 5.062, 16.276], [2.959, 5.151, 24.058], [10.876, 3.404, 22.945], [3.293, 10.42, 20.284], [8.213, 5.156, 24.045], [4.257, 6.904, 24.43], [5.622, 6.905, 22.955], [2.171, 1.647, 20.414], [4.256, 10.404, 24.436], [5.188, 10.36, 16.473], [6.118, 5.266, 18.739], [2.525, 8.607, 15.402], [9.459, 1.655, 22.463], [2.3, 6.708, 16.849], [1.491, 5.154, 22.662], [5.62, 10.405, 22.957], [2.121, 5.144, 20.41], [5.691, 8.795, 19.035], [6.685, 10.408, 21.002], [0.882, 8.603, 19.134], [4.205, 8.659, 22.475], [3.255, 8.477, 18.507], [0.79, 5.167, 18.891], [5.878, 3.466, 20.731], [3.179, 3.355, 20.597], [6.735, 8.656, 22.661], [5.623, 3.404, 22.954], [9.902, 3.412, 19.207], [5.743, 1.498, 18.996], [6.737, 1.653, 22.668], [8.833, 5.205, 18.92], [10.878, 6.906, 22.943], [2.246, 8.72, 20.589], [9.51, 6.908, 24.413], [7.066, 10.403, 24.479], [8.212, 8.657, 24.046], [9.463, 5.157, 22.46], [4.608, 6.914, 19.06], [1.812, 3.405, 24.481], [9.508, 10.408, 24.423], [4.209, 1.652, 22.474], [0.724, 10.425, 20.851], [10.078, 10.364, 19.051], [8.496, 9.986, 12.399], [8.214, 1.654, 24.05], [10.874, 10.408, 22.948], [4.257, 3.401, 24.43], [4.43, -0.068, 18.306], [7.147, 1.744, 20.384], [6.737, 5.156, 22.66], [7.068, 3.409, 24.476], [1.815, 6.903, 24.476], [2.673, 10.368, 17.139], [9.507, 3.407, 24.416], [9.911, 6.943, 19.282], [4.209, 5.151, 22.474], [4.612, 3.353, 19.013], [1.491, 1.656, 22.666], [7.068, 6.907, 24.474], [8.729, 1.379, 19.184], [10.458, 1.339, 12.263], [4.177, 10.141, 14.67], [0.462, 5.293, 16.352], [3.553, 5.132, 18.913], [1.669, 8.579, 17.187], [1.448, 1.734, 16.765], [2.703, 5.732, 14.363], [10.723, 10.064, 17.207], [8.349, 6.903, 20.662], [5.144, 3.496, 16.953], [8.745, 8.872, 19.234], [3.722, 3.699, 14.52], [3.713, 6.908, 15.368], [5.951, 0.035, 12.738], [10.11, 5.631, 14.399], [10.433, 7.298, 17.25], [0.673, 6.837, 20.879], [4.979, 6.826, 16.984], [8.135, 5.78, 12.547], [1.458, 1.207, 13.432], [0.761, 1.67, 18.956], [4.737, 8.088, 14.348], [2.97, 1.605, 14.857], [6.104, 5.124, 16.684], [0.683, 3.419, 20.825], [5.861, 6.857, 20.778]]}, "run_times": ["melt and quench of 2 cells with the learned potential PET-MAD, 64 runs (170 atoms): 2,594 to 6,460 s each on 4 vCPUs (AMD EPYC, Intel Xeon).", "r²SCAN relaxation, 128 runs (170 atoms): 470 to 13,228 s each on 16 vCPUs (AMD EPYC, Intel Xeon).", "HSE06 single point, 4 runs (170 atoms): 803 to 1,091 s each on 16 vCPUs (AMD EPYC)."]}